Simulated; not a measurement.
{"formula": "Na2CrRh2Se6", "space_group": "C2/m", "property": "relaxed structure and formation energy", "method": {"name": "r²SCAN", "program": "dft", "known_error": "On magnetic metals in our tests, it missed measured formation enthalpies by 0.08 eV per atom and volumes by 2% on average. Its competing phases and elements may have used any of our builds. Put on one zero, their energies agreed within 0.13 meV per atom in nine of ten, but about one magnetic run in fifty ended in another state."}, "notes": ["A learned potential took the relaxation's first steps, and DFT finished it. No distortion of lower symmetry was looked for, except any that an order of spins or orbitals brings, so the crystal may be unstable against one.", "The hull is built from a list of measured and predicted phases of these elements, in the same method. Most of those were relaxed by a learned potential and then loosely by DFT, which in a few left the potential's cell as it was.", "In our tests the cohesive energies of 22 transition metals missed by 0.4 eV per atom on average, and a compound carries its elements' errors in proportion.", "The states at the Fermi level are averaged over about 0.1 eV.", "A label such as Se1 counts that element's sites, in the structure's order.", "Our list of phases has no other structure of this formula, so none was compared.", "Without a U, r²SCAN can turn an insulating sulfide or selenide with moments into a metal, as r²SCAN did GaV₄S₈ in our tests, though most such metals had no gap in HSE06 either.", "r²SCAN can give a metal moments that are too large, or that the real one lacks, and can choose the wrong order."], "caution": "Some of these results are doubtful; see the notes after them.", "structure": {"cell": {"a": 6.298, "b": 11.033, "c": 7.298, "beta": 107.08}, "sites": [["Na", "4g", 0, 0.166, 0], ["Cr", "2c", 0, 0, 0.5], ["Rh", "4h", 0, 0.334, 0.5], ["Se", "4i", 0.2721, 0, 0.302], ["Se", "8j", 0.2332, 0.1697, 0.6949]], "relaxed_in": "r²SCAN", "before_relaxation": {"source": "a calculated one from the Alexandria database", "space_group": "C2/m", "cell": {"a": 6.372, "b": 11.111, "c": 7.344, "beta": 107.26}, "sites": [["Na", "4g", 0, 0.1671, 0], ["Cr", "2c", 0, 0, 0.5], ["Rh", "4h", 0, 0.3337, 0.5], ["Se", "4i", 0.2686, 0, 0.3048], ["Se", "8j", 0.2321, 0.1683, 0.6924]]}}, "values": {"formation_energy_eV_per_atom": -0.798, "energy_above_hull_meV_per_atom": 58, "cohesive_energy_eV_per_atom": 3.68, "band_gap_eV": 0.0, "states_at_fermi_level_per_eV_per_atom": 0.57, "unenhanced_sommerfeld_coefficient_mJ_per_K2_per_mol_of_atoms": 1.34, "density_g_per_cm3": 5.33, "volume_Å3_per_atom": 22.04, "magnetic_order": "ferromagnetic", "kind_of_order_is_decided_in_this_method": false, "net_moment_μB_per_formula_unit": 2.27, "dimensions_of_bonding": 3, "is_polar": false, "nearest_neighbours_Å": {"Rh–Se": 2.5, "Cr–Se": 2.54, "Na–Se": 2.98}, "neighbours": {"Na": "6 Se (2 at 2.98, 2 at 2.99 and 2 at 3.01 Å) [NaSe₆ octahedron, angles 74 to 105°]", "Cr": "6 Se (4 at 2.54 and 2 at 2.55 Å) [CrSe₆ octahedron, angles 85 to 95°]", "Rh": "6 Se (4 at 2.50 and 2 at 2.51 Å) [RhSe₆ octahedron, angles 86 to 93°]", "Se1": "2 Rh at 2.51 Å, 1 Cr at 2.55 Å and 2 Na at 2.99 Å", "Se2": "2 Rh at 2.50 Å, 1 Cr at 2.54 Å and 2 Na at 2.98 and 3.01 Å"}, "shortest_distances_of_other_pairs_Å": {"Cr–Rh": 3.64, "Rh–Rh": 3.65, "Na–Na": 3.65}, "lowest_mixture_of_other_formulas": [{"formula": "NaRh4Se8", "space_group": "Cm", "share_of_atoms": 0.394, "formation_energy_eV_per_atom": -0.628, "structure_is_by_analogy": true}, {"formula": "NaCrSe2", "space_group": "R-3m", "share_of_atoms": 0.364, "formation_energy_eV_per_atom": -1.105, "structure_is_from": "the Materials Project"}, {"formula": "NaRhSe2", "space_group": "P-3m1", "share_of_atoms": 0.242, "formation_energy_eV_per_atom": -0.854, "structure_is_from": "Alexandria"}], "energy_above_that_mixture_meV_per_atom": 58}, "notes_on_the_results": {"notes": ["Through its 6 Se, Na shares edges with 3 Na, 2 Cr and 4 Rh, and corners with 2 Cr and 4 Rh. Through its 6 Se, Cr shares edges with 4 Na and 6 Rh, and corners with 4 Na. Through its 6 Se, Rh shares edges with 4 Na, 3 Cr and 3 Rh, and corners with 4 Na.", "The formation energy is relative to bcc Na, antiferromagnetic bcc Cr, fcc Rh and trigonal Se.", "The magnetic order is undecided, since the lowest states are too close to rank with confidence.", "Its Fermi level lies about 0.2 eV below a gap of about 1.0 eV, with 1 hole between them for every 11 atoms."]}, "run_times": {"relaxation_and_ground_state": ["The learned potential PET-OMat, first guess at the structure, which DFT may not use (11 atoms): 8 s on 4 vCPUs (AMD EPYC).", "r²SCAN single point, 2 runs (11 atoms): 10 s (45 k-points, spin-polarised) and 13 s (200 k-points, light settings) on 4 vCPUs (AMD EPYC).", "r²SCAN single point, 13 runs (spin-polarised): from 6 s (11 atoms, 200 k-points, light settings) to 3.1 min (44 atoms, 60 k-points, light settings) on 16 vCPUs, summing to 8.9 min.", "r²SCAN relaxation, 3 runs (spin-polarised): from 14 s (11 atoms, 180 k-points, 6 steps) to 2.1 min (22 atoms, 192 k-points, 6 steps) on 16 vCPUs, summing to 3.8 min.", "r²SCAN single point with band energies, 3 runs (11 atoms, 384 k-points, spin-polarised): from 15 s (bands at 10 k-points) to 42 s (bands at 21 k-points) on 16 vCPUs, summing to 81 s.", "Together these used 3.8 vCPU-hours."]}}